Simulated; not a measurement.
{"formula": "YPt2In7", "space_group": "I4/mmm", "property": "optical response and colour of a metal", "method": {"name": "r²SCAN", "program": "dft", "known_error": "In our tests on 21 metals, its reflectance near 633 nm missed the measured one by 4 percentage points in the median, but by 19 to 28 in copper, TiN and AuAl₂, and in an earlier test by 38 in VN."}, "notes": ["The spectrum is that of independent particles, without local fields or spin–orbit coupling. The free electrons' damping isn't calculated, but taken as 0.1 eV. The transitions between bands are smeared by 0.1 eV, and their lifetimes, which would smooth peaks and dips, are left out.", "A reflectance is a flat surface's at normal incidence, and the colour is that of its mirror reflection in daylight. They and ε are means over polarisations. The film is free-standing and has that mean ε, and the sunlight is AM1.5G. The sphere is far smaller than the wavelength, and a value for a range is a mean over photon energy. The dip is the lowest clear local minimum from 390 to 750 nm, and its place is only rough.", "The lowest plasmon is taken as the first energy at which ε₁ rises through zero with an ε₂ under 2, or under 5 if that zero is sharp. The strongest peak of energy loss can lie far higher. Over 8 eV ε₁ often grazes zero, so the plasmon can be many eV wide, and another zero could have counted. Its energy hasn't been tested against measurement."], "values": {"unscreened_plasma_energy_of_free_electrons_eV": 5.53, "least_unscreened_plasma_energy_over_polarisations_eV": 4.34, "polarisation_of_plasmon_and_onset": "across c", "lowest_plasmon_eV": 12.51, "interband_onset_eV": null, "reflectance_percent": {"450 nm": 67, "550 nm": 62, "633 nm": 60, "650 nm": 60}, "permittivity_at_633_nm": {"ε1": -6.2, "ε2": 20}, "dip_in_reflectance": {"wavelength_nm": 630, "reflectance_percent": 60}, "interband_ε2": {"0.5 eV": 115, "0.75 eV": 79, "1 eV": 39, "1.25 eV": 22, "1.5 eV": 18, "2 eV": 20, "3 eV": 11, "5 eV": 5.2}, "plasmonic_quality_−ε1/ε2_at_633_nm": 0.31, "colour_CIELAB": {"L*": 83, "a*": 1, "b*": -4, "C*": 4}, "sunlight_absorbed_by_an_opaque_piece_percent": 30, "daylight_through_a_10_nm_film_percent": 21, "width_of_hyperbolic_range_eV": 0.0, "absorption_of_a_small_sphere_in_water_um2_per_um3": {"400 to 700 nm": 14, "700 to 1350 nm": 4.4}, "mean_interband_ε2_from_800_to_2500_nm": 51}, "structure": {"cell": {"a": 4.492, "c": 23.023}, "sites": [["Y", "2a", 0, 0, 0], ["Pt", "4e", 0, 0, 0.3189], ["In", "2b", 0, 0, 0.5], ["In", "4d", 0, 0.5, 0.25], ["In", "8g", 0, 0.5, 0.1082]], "relaxed_in": "r²SCAN", "starting_structure": "a calculated one from the Alexandria database"}, "ground_state": {"method": "r²SCAN", "program": "dft", "energy_above_hull_meV_per_atom": 59, "magnetic_order": "none"}, "notes_on_the_results": {"notes": ["The free electrons' plasma energy is 5.53 eV (6.0 across c and 4.3 along c). The plasmon is given for light polarised across c, where the crystal conducts best. With the transitions between bands, the lowest plasmon lies at 12.51 eV, where that polarisation's ε₁ rises through zero and ε₂, with the free electrons' part, is 0.68.", "For light polarised across c, the ε₂ of the transitions between bands is already over 1 at 0.3 eV, the lowest energy that is looked at, so no onset is given. A clear window, in which it stays under 1 just above the plasmon, is looked for only where the plasmon lies under 5 eV.", "At 633 nm, by axis, ε is −3.4 + 19i across c and −12 + 21i along c. Depending on the polarisation, it reflects 57% across c and 67% along c, a contrast of 10 points.", "The absorption of a small sphere of it in water has no strong, clear peak between 0.5 and 5 eV, but rises to 105 μm² per μm³ by 5 eV. The sphere's plasmon needs ε₁ near −3.5 and a small ε₂.", "From 0.37 eV to 0.54 eV, ε₁ is negative for one polarisation and positive for another. But to count as hyperbolic it has to be larger in size than ε₂ in both, and no such range is 0.05 eV wide. Within that stretch it comes nearest at 0.45 eV, where ε is −154 + 123i across c and 18 + 199i along c.", "The remaining notes are on the crystal's structure and ground state.", "The crystal lies 59 meV per atom above another structure of this formula, one built by analogy with a form of CePt₂In₇, in space group I4/mmm too but with its atoms arranged differently."]}, "run_times": {"this_property": ["r²SCAN single point with independent-particle optics (10 atoms, 256 k-points, 128-point k-mesh for the optics, 153 bands, k·p interpolation between the k-points): 1.7 min on 4 vCPUs (AMD EPYC)."]}}